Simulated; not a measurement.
{"formula": "Ag3AuSeS", "space_group": "I2_13", "property": "point defect", "of": {"defect": "S vacancy"}, "method": {"name": "r²SCAN supercell at one k-point, searched from several starting structures in PBEsol, corrected for its size, and set against HSE06's band edges", "program": "VASP 6.6.1, with our DFT code for the band edges and the permittivity, and pydefect 0.10.1 for the correction", "known_error": "Seven anion vacancies' levels were 0.6 eV from measured ones on average; formation energies were 0.5 eV off for Schottky and Frenkel pairs, nearly all in halides, and a like calculation of neutral oxygen vacancies was 0.8 eV off."}, "notes": ["Only the nearest neighbours are listed, so longer bonds may be left out.", "The remaining notes are on the crystal's structure and ground state.", "r²SCAN puts Cu's and Ag's filled d levels too high, so such a compound's gap is typically 0.6 to 1.1 eV too narrow, and can close."], "caution": "Some of these results are doubtful; see the notes after them.", "structure": {"cell": {"a": 9.905}, "sites": [["Ag", "12b", 0.3694, 0, 0.25], ["Ag", "12b", 0.8633, 0, 0.25], ["Au", "8a", 0.1245, 0.1245, 0.1245], ["Se", "8a", 0.4808, 0.4808, 0.4808], ["S", "8a", 0.2622, 0.2622, 0.2622]], "relaxed_in": "r²SCAN", "starting_structure": "a calculated one from the Materials Project"}, "values": {"host_band_gap_eV": 1.0, "stable_charges": [0], "further_charges_may_be_stable": true, "transition_levels": [], "formation_energy_with_fermi_level_at_valence_band_top_eV": {"0": 1.04}, "formation_energy_with_fermi_level_in_mid_gap_eV": 1.04, "growth_for_these_energies": {"favours_the_defect": "most", "chemical_potentials_from_elements_at_0_K_eV": {"S": -0.29}, "in_equilibrium_with": ["solid AgAuS from our own calculations", "solid AgAu (structure by analogy)"]}, "opposite_growth": {"chemical_potentials_from_elements_at_0_K_eV": {"S": -0.05}, "in_equilibrium_with": ["solid AgAuS from our own calculations", "solid AgAuS₂ (structure by analogy)"], "adds_to_formation_energy_eV": 0.23}}, "ground_state": {"method": "r²SCAN", "program": "our DFT code", "energy_above_hull_meV_per_atom": 5, "magnetic_order": "none"}, "notes_on_the_results": {"notes": ["Charges from +2 to 0 were calculated, in a supercell of 48 atoms whose images lie 9.9 Å apart. There, at one mean-value k-point, away from Γ, VASP relaxed six defect structures with PBEsol, and then, with r²SCAN, the best at each charge that the defect held. A relaxation stops, often at its first step in the second functional, once it is predicted to gain under 4 meV more in the first or 8 meV in the second, and that gain is counted. One that runs out of steps may have up to 50 meV left. The size correction (after Kumagai and Oba) uses a static permittivity of 21, from our DFT code's perturbation theory with r²SCAN. That functional gives this crystal a direct gap of only 0.49 eV, so the permittivity is a rough one, from a coarse k-mesh that avoids the points of high symmetry.", "Aligned by the mean electrostatic potential, HSE06's valence-band top lies 0.42 eV below r²SCAN's, and its conduction-band bottom 0.12 eV above r²SCAN's, whose gap is 0.46 eV with the supercell's settings. These values leave out spin–orbit coupling, which widens the ground state's gap by 0.02 eV. Unless it is said below, a deep level stays put while those edges move, so its depth changes by that edge's shift.", "The defect is neutral at every Fermi level, with no level in the gap.", "At a charge of 0, one Ag atom nearby moves 1.0 Å towards the site, and then has 2 Au at 2.75 to 2.99 Å, 2 Se at 2.75 to 3.27 Å and 4 Ag at 2.83 to 2.94 Å, while 2 other Ag atoms move 1.0 Å towards the site.", "These energies put the crystal 5 meV per atom above its competing phases of other formulas, which is within the functional's error, so it is taken as level with them, which narrows the chemical potentials' range or fixes them.", "No run was made at a negative charge, since the search stops where PBEsol shows no level of the defect's own for more electrons, so such a state isn't ruled out."]}, "run_times": {"this_property": ["Our DFT code, HSE06 single point with band energies (24 atoms, 32 k-points, bands at 1 k-point): 2.5 min on 32 vCPUs (Intel Xeon).", "Our DFT code, r²SCAN single point with band energies (24 atoms, 32 k-points, bands at 4 k-points): 40 s on 4 vCPUs (Intel Xeon).", "Our DFT code, r²SCAN DFPT permittivity and Born charges with their ground state (24 atoms, 3×3×3 k-mesh): 20 min on 16 vCPUs (Intel Xeon).", "Our DFT code, r²SCAN DFPT Γ-point phonons with their ground state (24 atoms, 3×3×3 k-mesh): 68 min on 16 vCPUs (AMD EPYC).", "pydefect, finite-size charge corrections, 4 runs: 2 s each on 4 vCPUs, summing to 8 s.", "Its runs, timed or not, include those on the perfect crystal, and any on an element, but not those behind its hull of competing phases."]}}